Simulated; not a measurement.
{"material": "amorphous Zr₆₇W₂₈Al₅", "nominal_atomic_percent": {"Al": 5.0, "W": 28.0, "Zr": 67.0}, "how_its_cells_were_made": "The learned potential PET-MAD-S 1.6 cooled 6 melts of about 100 atoms (starting temperature 2700 to 2900 K) at 29 to 32 K/ps, with its pressure corrected to DFT's, to 45% of their starting temperature, and then to 300 K in a few ps. VASP, in r²SCAN at one k-point, without spin, then relaxed each glass's atoms and volume at 0 K. So fast a quench leaves more disorder than a real glass has, and the composition may really crystallise or unmix.", "cell": "Number 2 of 6. One cell's values scatter about the glass's.", "atoms_in_the_cell": {"Al": 6, "W": 28, "Zr": 68}, "structure": {"method": "A learned potential's quench, relaxed in r²SCAN by VASP.", "cubic_cell_side_angstrom": 12.857, "positions_angstrom": {"Al": [[8.71, 1.77, 2.1], [2.47, 0.52, 9.79], [9.17, 8.41, 8.64], [7.31, 6.06, 11.52], [11.76, 8.3, 9.68], [7.03, 8.35, 5.03]], "W": [[2.2, 6.81, 3.1], [5.98, 4.01, 6.52], [4.79, 9.39, 5.94], [4.88, 7.32, 3.63], [7.35, 10.79, 11.12], [11.27, 0.83, 2.97], [7.59, 10.55, 0.85], [8.42, 3.57, 10.18], [8.95, 12.69, 7.34], [11.99, 10.0, 11.76], [0.97, 2.39, 11.28], [5.19, 11.39, 0.18], [2.48, 3.82, 12.81], [6.44, 11.42, 5.57], [5.45, 12.48, 10.54], [0.9, 1.25, 3.74], [2.85, 9.4, 3.82], [6.49, 0.54, 7.33], [9.8, 11.51, 12.15], [3.88, 5.3, 1.57], [9.42, 12.15, 1.82], [6.25, 6.15, 1.08], [8.22, 10.33, 3.46], [2.92, 7.28, 5.73], [5.5, 6.59, 6.39], [1.56, 6.34, 0.5], [6.31, 8.5, 12.58], [7.38, 8.1, 2.29]], "Zr": [[6.94, 10.73, 8.41], [9.06, 8.6, 11.62], [4.03, 1.83, 7.57], [8.73, 0.59, 10.02], [11.76, 7.15, 12.4], [2.16, 11.44, 12.1], [11.94, 2.58, 5.61], [5.4, 10.08, 3.1], [0.91, 7.28, 7.85], [4.01, 4.73, 4.48], [1.28, 0.05, 7.08], [0.76, 9.07, 1.57], [1.57, 8.36, 11.29], [10.86, 3.62, 2.69], [9.21, 6.25, 1.3], [1.01, 2.95, 8.46], [10.2, 10.89, 9.41], [12.29, 11.72, 1.11], [3.75, 8.09, 8.44], [1.2, 10.4, 9.37], [11.21, 3.35, 10.44], [3.23, 5.05, 7.59], [5.6, 3.79, 12.32], [10.63, 1.39, 12.81], [9.02, 10.06, 6.27], [9.66, 7.77, 4.07], [12.19, 6.43, 2.51], [11.38, 1.04, 8.45], [4.23, 6.47, 11.44], [3.86, 1.18, 12.42], [5.79, 1.95, 4.83], [8.7, 2.98, 4.77], [9.78, 6.01, 10.09], [1.26, 4.01, 2.7], [3.76, 8.54, 0.97], [8.68, 2.82, 7.62], [0.79, 11.41, 4.12], [10.59, 5.28, 5.06], [6.6, 7.95, 9.45], [0.88, 5.37, 10.51], [12.2, 4.23, 0.18], [8.6, 0.03, 4.54], [11.44, 4.73, 7.82], [6.46, 3.46, 2.22], [2.43, 2.5, 5.45], [11.32, 12.76, 5.7], [12.5, 12.66, 10.93], [8.76, 3.84, 12.81], [6.23, 12.82, 2.52], [7.32, 0.71, 12.63], [4.12, 11.52, 8.04], [7.25, 5.6, 4.1], [6.21, 5.1, 9.01], [8.33, 6.17, 6.95], [2.08, 10.0, 6.58], [6.14, 2.15, 9.7], [4.49, 9.72, 10.8], [3.68, 2.14, 2.47], [2.9, 11.78, 2.0], [0.32, 8.29, 4.72], [12.05, 10.4, 7.11], [0.94, 1.38, 0.96], [3.76, 12.31, 5.0], [10.99, 10.51, 3.91], [11.08, 7.6, 6.81], [10.33, 9.24, 1.4], [3.47, 3.52, 10.2], [0.82, 5.29, 5.47]]}}, "density": {"method": "The volume that VASP's r²SCAN gave after the learned potential's quench.", "known_error": "Against 31 measured amorphous metals it was 3% high on average, and its root-mean-square error in a change was 9%.", "g_per_cm3": 8.99}, "resistivity": {"method": "Calculated by the Kubo–Greenwood formula, in r²SCAN without spin, by our plane-wave PAW DFT code, at 500 eV on a shifted 3×3×3 mesh. The formula's delta function is broadened to a half-width of 0.1 eV at 1/e of its height. The conductivity is averaged over the axes. The structure is VASP's relaxed one, with no thermal motion, so the temperature enters only by the Fermi function. Spin–orbit coupling, localisation beyond the cell, and a real sample's impurities, voids and surfaces are left out.", "known_error": "It narrowly missed our bar on 93 measured amorphous metals with under 40% of Mn, Fe and Co. It was about 10% low on average, and the root-mean-square error of the logarithm was 26% (32% among films), against 53% for one constant. By a split made afterwards, the 71 that are based on transition metals give 21% against 28%, with 83% of clearly different pairs in the right order, where our bar is 85%. All ten that measure over 300 µΩ cm came out at 0.4 to 0.7 of that. Only one of the 93 held nitrogen, and none was a boride or phosphide of an early transition metal.", "cautions": ["Some of these results are doubtful; see the notes after them."], "at_300_k_microohm_cm": 160.0, "at_other_broadenings_microohm_cm": {"0.05 eV": 168.0, "0.2 eV": 150.0, "0.4 eV": 142.0}, "notes_on_the_results": {"cautions": ["In this cell, the program found no broadening at which the conductivity is level at 300 K.", "Among the checked alloys that were calculated at 100 to 200 µΩ cm, one constant did as well as this method (22%), so a small difference from another such alloy may not be real."]}}, "density_of_states": {"method": "Our sums over the same levels, in r²SCAN without spin, by our plane-wave PAW DFT code, each broadened by exp(−x²/s²) with s = 0.15 eV, and counting both spins.", "known_error": "It wasn't checked against measurements. A measured Sommerfeld coefficient is larger than the bare one, by the electrons' coupling to vibrations and spins.", "at_the_fermi_level_per_ev_and_atom": 0.94}, "run_times": ["r²SCAN ground state and Kubo–Greenwood sums in our DFT code (102 atoms): 372 s on 16 vCPUs (AMD EPYC)."]}